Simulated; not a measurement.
{"formula": "Y6MgFe2", "space_group": "Immm", "property": "plasma frequency and Fermi velocity", "method": {"name": "r²SCAN", "program": "The DFT code and BoltzTraP2 26.3.1", "known_error": "In our tests on 28 metals, its plasma frequencies missed the measured ones by 13% in the median and were mostly too high, most of all in the magnets Fe and FeSn, at 1.7 and 2.6 times the measured."}, "notes": ["BoltzTraP2 interpolated the bands from 512 irreducible k-points. The sums over the Fermi surface are at 300 K, without spin–orbit coupling. The plasma frequency is Drude's, unscreened. All electrons are taken to have one mean free path λ, which isn't calculated. Correlations that make electrons heavier are left out.", "These are the figures of the magnetic order that is given, and can change much with that order.", "The remaining notes are on the crystal's structure and ground state.", "r²SCAN puts the magnetic metals Cr, Fe and Co too low in energy beside many of their compounds, so one that has been made can seem unstable, most of all where that element is among its competing phases.", "r²SCAN can give a metal moments that are too large, or that the real one lacks, and can choose the wrong order."], "caution": "The crystal's structure or ground state is in some doubt; see the notes after the results.", "structure": {"cell": {"a": 9.674, "b": 9.699, "c": 10.309}, "sites": [["Y", "8l", 0, 0.2092, 0.2314], ["Y", "8m", 0.2964, 0, 0.3112], ["Y", "8n", 0.2871, 0.1864, 0], ["Mg", "2a", 0, 0, 0], ["Mg", "2c", 0.5, 0.5, 0], ["Fe", "4g", 0, 0.3786, 0], ["Fe", "4j", 0.5, 0, 0.1081]], "relaxed_in": "r²SCAN", "starting_structure": "a guess, made by putting other elements into a known structure and scaling its cell"}, "values": {"plasma_frequency_eV": 1.66, "rms_fermi_velocity_1e5_m_per_s": 1.67, "resistivity_times_mean_free_path_1e-16_ohm_m2": 32.8, "lowest_plasma_frequency_eV": 1.38, "highest_plasma_frequency_eV": 2.04, "resistivity_times_mean_free_path_along_best_axis_1e-16_ohm_m2": 23.4, "resistivity_times_mean_free_path_along_worst_axis_1e-16_ohm_m2": 42.1, "spin_polarisation_of_current_percent": 11}, "ground_state": {"method": "r²SCAN", "program": "dft", "energy_above_hull_meV_per_atom": 58, "magnetic_order": "ferromagnetic"}, "notes_on_the_results": {"notes": ["The plasma frequency is 2.04 eV along a, 1.48 along c and 1.38 along b, with a root mean square of 1.66.", "The resistivity times λ is 23.4 × 10⁻¹⁶ Ω m² along a, 39.9 along c and 42.1 along b, with a harmonic mean of 32.8.", "The mean plasma frequency is 1.24 eV for the majority spin and 1.10 eV for the minority spin, which add in squares. In these sums the two spins have 0.39 and 0.62 states per eV and atom, with root-mean-square velocities of 2.00 and 1.42 × 10⁵ m/s. With one relaxation time, the current's spin polarisation is 11%, in favour of the majority spin.", "The remaining notes are on the crystal's structure and ground state.", "The crystal's relaxation moved far from the starting structure."]}, "run_times": {"this_property": ["r²SCAN single point with band energies, 8 runs (18 atoms, 192 k-points, spin-polarised): from 57 s (bands at 38 k-points) to 3.4 min (bands at 320 k-points) on 16 vCPUs (Intel Xeon), summing to 18 min.", "BoltzTraP2, band interpolation and Boltzmann transport, 4 runs (18 atoms): from 5 s (22 bands, 38 irreducible k-points) to 7 s (23 bands, 512 irreducible k-points) on 4 vCPUs (AMD EPYC), summing to 22 s.", "Together these used 4.8 vCPU-hours."]}}